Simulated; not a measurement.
{"formula": "Cr2Rh3Ir3", "space_group": "P-6m2", "property": "Bader charges", "method": {"name": "r²SCAN, with Bader's analysis of the density", "program": "our DFT code", "known_error": "In our tests on over 100 crystals, our DFT code's and VASP's mean charges of an element differed by 0.01 e in the median, and by about 0.3 e at most, in perchlorates, where our DFT code's match a calculation with all the electrons."}, "notes": ["A Bader charge is not an oxidation state: in a salt it's usually smaller, and in an alloy it also counts how the atoms share the space.", "Our own script averages the atoms' charges, and gives any maximum of the density on a bond between two like atoms of a non-metal or metalloid to those atoms.", "Electrons between the atoms, as in an electride, count as an atom's unless the density has a maximum there.", "The values leave out spin–orbit coupling.", "The remaining notes are on the crystal's structure and ground state.", "r²SCAN puts the magnetic metals Cr, Fe and Co too low in energy beside many of their compounds, so one that has been made can seem unstable, most of all where that element is among its competing phases.", "r²SCAN can give a metal moments that are too large, or that the real one lacks, and can choose the wrong order."], "caution": "The crystal's structure or ground state is in some doubt; see the notes after the results.", "structure": {"cell": {"a": 5.397, "c": 4.312}, "sites": [["Cr", "1a", 0, 0, 0], ["Cr", "1d", "1/3", "2/3", 0.5], ["Rh", "3j", 0.4992, 0.5008, 0], ["Ir", "3k", 0.8347, 0.1653, 0.5]], "relaxed_in": "r²SCAN", "starting_structure": "a calculated one from the Open Quantum Materials Database"}, "values": {"mean_charges_e": {"Cr": 1.07, "Rh": -0.23, "Ir": -0.48}, "mean_basin_volumes_Å3": {"Cr": 9.1, "Rh": 14.2, "Ir": 16.0}}, "ground_state": {"method": "r²SCAN", "program": "our DFT code", "energy_above_hull_meV_per_atom": 30, "magnetic_order": "ferrimagnetic", "kind_of_order_is_decided_in_this_method": false}, "notes_on_the_results": {"notes": ["The remaining notes are on the crystal's structure and ground state.", "The magnetic order is undecided, since the lowest states are too close to rank with confidence.", "In its magnetic order, a distortion shifts atoms by up to 0.01 Å, which is averaged out in the structure that is given."]}, "run_times": {"this_property": ["Our DFT code, r²SCAN single point with Bader charges (32 atoms, 300 k-points, spin-polarised): 9.2 min on 16 vCPUs (AMD EPYC)."]}}